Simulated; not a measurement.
{"formula": "NbO2", "space_group": "C2/m", "property": "surface energy and work function", "of": {"face": "(0 0 1)", "termination": "NbO3, with Nb at 0.46 Å beneath it as cut"}, "method": {"name": "r²SCAN on a slab", "program": "dft", "known_error": "In our r²SCAN tests, work functions were 0.2 eV too low on average and up to 0.7 (37 faces of 16 crystals), and five elements' mean surface energies within 21% of measurement; compounds' are untested."}, "notes": ["The surface stress is rough: in our test on one face of a metal, it went from 0.8 to 1.9 N/m with the mesh and the thickness.", "The cut breaks 15.7 Nb–O (2.11 to 2.48 Å) and 3.9 Nb–Nb (2.53 Å) bonds per nm², for the two new faces together.", "The slab is bare and stoichiometric. A learned potential (PET-OMat) chose its cut and starting positions, from which r²SCAN relaxed it, with its middle held. A reconstruction may have been missed, and no other thickness was tried."], "caution": "The crystal's structure or ground state is in some doubt; see the notes after the results.", "structure": {"cell": {"a": 13.191, "b": 3.87, "c": 6.842, "beta": 111.56}, "sites": [["Nb", "4i", 0.0892, 0, 0.1561], ["Nb", "4i", 0.1932, 0, 0.7659], ["O", "4i", 0.0641, 0, 0.8335], ["O", "4i", 0.1387, 0, 0.4868], ["O", "4i", 0.2654, 0, 0.1548], ["O", "4i", 0.3611, 0, 0.8276]], "relaxed_in": "r²SCAN", "starting_structure": "a calculated one from the Alexandria database", "slab": {"atoms": 24, "thickness_A": 12.7, "surface_cell": {"a": 3.87, "b": 6.87, "gamma": 73.6}}}, "values": {"surface_energy_J_per_m2": 1.31, "work_function_eV": 2.5, "tensile_surface_stress_averaged_over_directions_N_per_m": 5.0, "outer_atoms_move_out_from_slab_middle_A": {"O": {"least": 0.08, "greatest": 0.28}, "Nb": -0.15}}, "ground_state": {"method": "r²SCAN", "program": "dft", "energy_above_hull_meV_per_atom": 47, "magnetic_order": "none"}, "notes_on_the_results": {"notes": ["Another cut of this face gives 0.85 J/m².", "The remaining notes are on the crystal's structure and ground state.", "The crystal lies 47 meV per atom above another structure of this formula, one from the Materials Project in space group I4_1/a.", "The ground state's bands, in r²SCAN, touch or overlap only slightly, and that functional can close a real gap."]}, "run_times": {"this_property": ["The learned potential PET-OMat, first guess at the structure, which DFT may not use (12 atoms): 10 s on 4 vCPUs (AMD EPYC).", "The learned potential PET-OMat, screening and relaxations of candidate slabs, 3 runs (at most 112 atoms): from 63 s (1 face) to 10 min (15 faces) on 16 vCPUs (AMD EPYC), summing to 12 min.", "r²SCAN relaxation in a fixed cell, 5 runs (24 atoms, cell with vacuum): from 30 s (50 k-points, 8 steps) to 42 s (60 k-points, 11 steps) on 16 vCPUs (AMD EPYC), summing to 2.9 min.", "r²SCAN single point, 8 runs: from 19 s (12 atoms, 1,232 k-points) to 34 s (24 atoms, 112 k-points, cell with vacuum) on 16 vCPUs (AMD EPYC), summing to 3.5 min.", "Together these used 5.0 vCPU-hours.", "These runs were for 5 cuts of its faces together."]}}